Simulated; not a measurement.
{"formula": "La3YNi4", "space_group": "Pmm2", "property": "relaxed structure and formation energy", "method": {"name": "r²SCAN", "program": "dft", "known_error": "On alloys and other crystals with few anions or none in our tests, it missed measured formation enthalpies by 0.05 eV per atom and volumes by 1.5% on average. Its competing phases and elements may have used any of our builds. Put on one zero, their energies agreed within 0.13 meV per atom in nine of ten, but about one magnetic run in fifty ended in another state."}, "notes": ["A learned potential took the relaxation's first steps, and DFT finished it. No distortion of lower symmetry was looked for, except any that an order of spins or orbitals brings, so the crystal may be unstable against one.", "The hull is built from a list of measured and predicted phases of these elements, in the same method. Most of those were relaxed by a learned potential and then loosely by DFT, which in a few left the potential's cell as it was.", "In our tests the cohesive energies of 22 transition metals missed by 0.4 eV per atom on average, and a compound carries its elements' errors in proportion.", "The states at the Fermi level are averaged over about 0.1 eV.", "A label such as La1 counts that element's sites, in the structure's order.", "The formation energy is relative to double hcp La, hcp Y (ferromagnetic in r²SCAN, unlike the real metal; the moments lower that metal by about 40 meV per Y atom) and ferromagnetic fcc Ni.", "Our list of phases has no other structure of this formula, so none was compared."], "values": {"formation_energy_eV_per_atom": -0.283, "energy_above_hull_meV_per_atom": 8, "cohesive_energy_eV_per_atom": 4.6, "band_gap_eV": 0.0, "states_at_fermi_level_per_eV_per_atom": 0.73, "unenhanced_sommerfeld_coefficient_mJ_per_K2_per_mol_of_atoms": 1.72, "density_g_per_cm3": 6.98, "volume_Å3_per_atom": 22.02, "magnetic_order": "none", "dimensions_of_bonding": 3, "is_polar": true, "nearest_neighbours_Å": {"Ni–Ni": 2.63, "Y–Ni": 2.85, "La–Ni": 2.9}, "neighbours": {"La1": "7 Ni (1 at 2.94 and 6 at 2.97 Å), 4 La (2 at 3.66 and 2 at 3.80 Å) and 4 Y at 3.69 Å", "La2": "7 Ni (2 at 2.94, 4 at 2.96 and 1 at 3.31 Å) and 8 La (2 at 3.66, 2 at 3.80 and 4 at 3.89 Å)", "La3": "7 Ni (2 at 2.90, 4 at 2.97 and 1 at 3.28 Å), 2 Y at 3.55 Å and 6 La (2 at 3.80 and 4 at 3.89 Å)", "Y": "7 Ni (2 at 2.85, 4 at 2.95 and 1 at 3.02 Å) and 6 La (2 at 3.55 and 4 at 3.69 Å)", "Ni1": "2 Ni at 2.63 Å (111° apart), 3 La (2 at 2.90 and 1 at 2.94 Å) and 4 Y at 2.95 Å", "Ni2": "2 Ni at 2.63 Å, 2 Y at 2.85 Å and 5 La (4 at 2.97 and 1 at 3.31 Å)", "Ni3": "2 Ni at 2.68 Å (108° apart) and 7 La (4 at 2.96, 2 at 2.97 and 1 at 3.28 Å)", "Ni4": "2 Ni at 2.68 Å, 6 La (2 at 2.94 and 4 at 2.97 Å) and 1 Y at 3.02 Å"}, "shortest_distances_of_other_pairs_Å": {"Y–Y": 3.8}, "lowest_mixture_of_other_formulas": [{"formula": "LaNi", "space_group": "Cmcm", "share_of_atoms": 0.75, "formation_energy_eV_per_atom": -0.264, "structure_is_from": "the Materials Project"}, {"formula": "YNi", "space_group": "Pnma", "share_of_atoms": 0.25, "formation_energy_eV_per_atom": -0.374, "structure_is_from": "the Materials Project"}], "energy_above_that_mixture_meV_per_atom": 8}, "structure": {"cell": {"a": 3.802, "b": 4.335, "c": 10.688}, "sites": [["La", "1a", 0, 0, 0], ["La", "1b", 0, 0.5, 0.2759], ["La", "1c", 0.5, 0, 0.5206], ["Y", "1d", 0.5, 0.5, 0.7842], ["Ni", "1a", 0, 0, 0.7254], ["Ni", "1b", 0, 0.5, 0.5859], ["Ni", "1c", 0.5, 0, 0.2136], ["Ni", "1d", 0.5, 0.5, 0.0666]], "relaxed_in": "r²SCAN", "before_relaxation": {"source": "a guess, made by putting other elements into another crystal's structure, and relaxing or resizing it with learned potentials", "space_group": "Pmm2", "cell": {"a": 3.772, "b": 4.392, "c": 10.627}, "sites": [["La", "1a", 0, 0, 0], ["La", "1b", 0, 0.5, 0.2744], ["La", "1c", 0.5, 0, 0.5164], ["Y", "1d", 0.5, 0.5, 0.7799], ["Ni", "1a", 0, 0, 0.72], ["Ni", "1b", 0, 0.5, 0.5813], ["Ni", "1c", 0.5, 0, 0.2141], ["Ni", "1d", 0.5, 0.5, 0.0619]]}}, "notes_on_the_results": {"notes": ["The relaxed crystal is itself among the listed phases, one built by analogy with a form of Gd₃ErNi₄.", "No lower state came from starting with parallel or opposed spins."]}, "run_times": {"relaxation_and_ground_state": ["The learned potential PET-OMat, first guess at the structure, which DFT may not use (8 atoms): 8 s on 4 vCPUs (AMD EPYC).", "r²SCAN single point, 9 runs (8 atoms): from 19 s (192 k-points, light settings) to 48 s (528 k-points) on 4 vCPUs (AMD EPYC), summing to 5.0 min.", "r²SCAN single point, 2 runs (16 atoms, 96 k-points, spin-polarised, light settings): 29 to 30 s each on 16 vCPUs (AMD EPYC).", "r²SCAN relaxation (8 atoms, 240 k-points, 6 steps): 17 s on 16 vCPUs (AMD EPYC).", "r²SCAN single point with band energies (8 atoms, 270 k-points, bands at 237 k-points): 17 s on 16 vCPUs (AMD EPYC).", "Together these used 45 vCPU-minutes."]}}